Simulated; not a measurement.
{"material": "ZrO2 with La on 6.25% of the cation sites and Ta on 6.25% of the cation sites, as a (001) film at 0% biaxial strain", "series": ["Fluorite oxides with 2 La on cation sites and 2 Ta on cation sites, in a cell of 32 formula units, as a (001) film at 0% strain: the host changes", "ZrO2 with 2 X on cation sites and 2 Ta on cation sites, in a cell of 32 formula units, as a (001) film at 0% strain: the element X changes", "ZrO2 with 2 La on cation sites and 2 Ta on cation sites, in a cell of 32 formula units, as a (001) film: the strain changes"], "method": "Plane-wave PAW DFT in our DFT code, with static nuclei, in a neutral periodic cell of 32 formula units, Zr28La2Ta2O64. Structures were searched with the learned potential PET-MAD, which also proposed the steps, and relaxed on r²SCAN+rVV10's forces at the k-point (¼, ¼, ¼). Values in r²SCAN, PBEsol and LDA are each relaxed again in that functional, on its own lattice, and HSE06's are single points on the r²SCAN+rVV10 structures. Energies, gaps and charges are taken on four k-points that include Γ, after a search for lower electronic states, which also tries spin in the main method, and in the others if the gap is narrow. A gap is between the last filled and the first empty level there, a defect's included. The smooth cutoff is centred at 570 eV, or 510 eV in HSE06. The film is a bulk cell with no surfaces, whose plane is held at this strain from the same composition's stress-free polar phase (positive is tensile). It can stretch and shear out of that plane. The polar phase's long axis is a, its polar and spacer layers alternate along b, and its polar axis is c. Space groups are those of the pure oxides. The starting state was tested for a plateau by relaxing its atoms further, towards 0.001 eV/Å, and then its cell if they moved, and any fall of over 0.5 meV per formula unit was kept. The reversed states and any minimum on a route weren't tested so. The cations are in one fixed quasi-random arrangement. Coordinations are Hoppe's effective ones, with their weighted bond lengths. The dopants' and vacancies' sites aren't searched again in the reversed state, so it can differ in energy. Uniform reversal is a climbing elastic band on which the rows of anions along c are held in step, as is the ions' net shift along a and b. The atoms are otherwise free. A barrier is its top over the starting state. That top wasn't tested for a second unstable direction, so a lower way may lie beside it. The polarisation is half the charge that a reversal moves along c, by Berry phases. Those phases, and the images' and the reversed state's energies, are at (¼, ¼, ¼). The steepest slope is the field along c at which the band's own path would run downhill throughout. Nothing is relaxed in a field, so it only estimates the intrinsic coercive field. Real films switch by nuclei and moving walls, at lower fields. The free path holds no atoms, and its barrier depends on the cell's size. It was searched with PET-MAD, on which its way between the saddles rests. The other methods have only the saddle that is highest in the main one.", "known_errors": ["The checks against measurements give mean differences, for r²SCAN+rVV10 unless another method is named. Our marks were set beforehand. A value's is in brackets, and changes between compositions or stresses have to be within 50% of their size, with 80% going the right way.", "The polarisation by the tetragonal route, against spontaneous ones inferred from Y-doped HfO2 films: 12% off on 3 values (mark 20%). This met our marks.", "That polarisation, against √3 times the remanent one of (111) HfO2 films with Ce, Y or Zr: 2.1 times as large on 5 values (mark 20%); the changes are 46% off; 2 of 2 go the right way. This missed our marks. A remanent value counts only the part of a film that is polar and switches.", "The steepest slope of a uniform reversal's energy against its polarisation, on the route where it's least, against the coercive fields along c of (111) HfO2 films with Ce, Y or Zr: 7.7 times as large on 5 values (mark 50%). This missed our marks. Films switch by nuclei and moving walls.", "Barriers have no measured values. Other dopants weren't checked, nor the effects of vacancies or strain.", "VASP's r²SCAN+rVV10 differs by 4% on 22 barriers (of 74 meV per formula unit on average).", "In undoped crystals, on 24 barriers (of 106 meV per formula unit on average), the differences from the RPA are 5% for r²SCAN+rVV10, 7% for r²SCAN, 5% for PBEsol, 9% for LDA and 12% for HSE06.", "The free path is searched twice, the second time harder, and the lower sound one is kept. ", "Our DFT code warns that the Berry phases' mesh is coarse, but 2×2×4 k-points changed 15 polarisations by 0.3% at most.", "Another quasi-random arrangement of the dopants changed 48 uniform barriers by 11% on average, and 37 meV per formula unit at most."], "doubts": ["Some of these results are doubtful; see the notes after them."], "starting_state": {"r²SCAN+rVV10": {"a_b_c_A": [5.29, 5.097, 5.116], "angles_deg": [89.5, 89.7, 90.0], "volume_per_cation_site_A3": 34.48, "by_element": {"La": {"coordination": 6.9, "bond_A": 2.376, "bader_charge_e": 2.15}, "Zr": {"coordination": 6.7, "bond_A": 2.148, "bader_charge_e": 2.69}, "Ta": {"coordination": 6.5, "bond_A": 2.044, "bader_charge_e": 3.03}, "O": {"coordination": 3.3, "bond_A": 2.144, "bader_charge_e": -1.34}}, "mean_anion_shifts_from_fluorite_A": {"tetragonal_along_a": 0.354, "polar_along_c": 0.279, "antipolar_along_c": 0.271}, "mean_stress_in_the_plane_GPa": 0.0}, "gap_eV": {"r²SCAN+rVV10": 4.1, "HSE06": 5.22}}, "uniform_reversal": {"by the tetragonal structure": {"motion": "The threefold oxygens go back through their fluorite sites, and the same layers end polar.", "barrier_meV_per_formula_unit": {"r²SCAN+rVV10": 28.9, "r²SCAN": 27.3, "PBEsol": 28.0, "LDA": 25.5, "HSE06": 27.7}, "polarisation_uC_per_cm2": {"r²SCAN+rVV10": 50.9, "r²SCAN": 48.5, "PBEsol": 51.4, "LDA": 53.3}, "steepest_slope_as_a_field_there_and_back_MV_per_cm": {"r²SCAN+rVV10": [7.7, 7.9], "r²SCAN": [7.1, 7.2], "PBEsol": [7.6, 7.7], "LDA": [7.5, 8.1]}, "reversed_state's_energy_meV_per_formula_unit": {"r²SCAN+rVV10": -6.7, "r²SCAN": -6.8, "PBEsol": -6.4, "LDA": -6.6}, "r²SCAN+rVV10": {"band": "It began as a straight one by the undistorted tetragonal structure, since a band by way of the relaxed tetragonal minimum was higher.", "anions'_mean_travel_against_the_cations_A": 0.555, "effective_charge_of_an_anion_over_that_travel_e": -1.97, "images": {"charge_switched_uC_per_cm2": [0.0, 6.4, 13.1, 20.3, 28.2, 39.1, 50.3, 61.9, 72.5, 80.7, 88.2, 95.1, 101.7], "energy_meV_per_formula_unit": [0.0, 4.8, 15.5, 25.3, 28.8, 24.1, 17.5, 20.2, 23.7, 20.1, 10.0, -1.4, -6.7], "largest_force_left_eV_per_A": 0.03}}, "top": {"r²SCAN+rVV10": {"a_b_c_A": [5.29, 5.097, 5.122], "angles_deg": [89.6, 88.9, 90.0], "volume_per_cation_site_A3": 34.52, "by_element": {"La": {"coordination": 7.5, "bond_A": 2.4, "bader_charge_e": 2.15}, "Zr": {"coordination": 6.3, "bond_A": 2.139, "bader_charge_e": 2.69}, "Ta": {"coordination": 5.1, "bond_A": 1.98, "bader_charge_e": 3.01}, "O": {"coordination": 3.1, "bond_A": 2.134, "bader_charge_e": -1.34}}, "mean_anion_shifts_from_fluorite_A": {"tetragonal_along_a": 0.306, "polar_along_c": 0.117, "antipolar_along_c": 0.096}, "mean_stress_in_the_plane_GPa": -0.7}, "gap_eV": {"r²SCAN+rVV10": 4.35, "HSE06": 5.48}}}, "with the layers changing roles": {"motion": "The spacer layers turn polar as the polar ones turn into spacers. Halfway is the Pbcn structure, or the tetragonal one where the antipolar shift vanishes.", "barrier_meV_per_formula_unit": {"r²SCAN+rVV10": 27.8, "r²SCAN": 26.3, "LDA": 23.9, "HSE06": 26.7}, "polarisation_uC_per_cm2": {"r²SCAN+rVV10": 51.4, "r²SCAN": 49.1, "PBEsol": 51.9, "LDA": 53.9}, "steepest_slope_as_a_field_there_and_back_MV_per_cm": {"r²SCAN+rVV10": [7.3, 7.8], "r²SCAN": [6.8, 7.4], "LDA": [7.2, 7.8]}, "reversed_state's_energy_meV_per_formula_unit": {"r²SCAN+rVV10": -4.0, "r²SCAN": -4.0, "PBEsol": -3.6, "LDA": -3.4}, "no_field": "In PBEsol the band takes another way, or is too irregular for one.", "antipolar_shift_near_halfway_A": {"r²SCAN+rVV10": 0.01, "r²SCAN": 0.02, "PBEsol": 0.02, "LDA": 0.01}, "r²SCAN+rVV10": {"anions'_mean_travel_against_the_cations_A": 0.56, "effective_charge_of_an_anion_over_that_travel_e": -1.98, "images": {"charge_switched_uC_per_cm2": [0.0, 9.4, 19.0, 29.8, 38.2, 46.2, 53.3, 57.0, 64.3, 73.0, 84.2, 93.4, 102.9], "energy_meV_per_formula_unit": [0.0, 9.3, 22.9, 27.7, 25.5, 21.3, 19.7, 20.3, 23.0, 25.0, 20.1, 6.0, -4.0], "largest_force_left_eV_per_A": 0.04}}, "top": {"r²SCAN+rVV10": {"a_b_c_A": [5.29, 5.097, 5.121], "angles_deg": [89.6, 88.5, 90.0], "volume_per_cation_site_A3": 34.51, "by_element": {"La": {"coordination": 7.5, "bond_A": 2.402, "bader_charge_e": 2.15}, "Zr": {"coordination": 6.4, "bond_A": 2.141, "bader_charge_e": 2.69}, "Ta": {"coordination": 5.2, "bond_A": 1.983, "bader_charge_e": 3.01}, "O": {"coordination": 3.1, "bond_A": 2.137, "bader_charge_e": -1.34}}, "mean_anion_shifts_from_fluorite_A": {"tetragonal_along_a": 0.303, "polar_along_c": 0.11, "antipolar_along_c": 0.1}, "mean_stress_in_the_plane_GPa": -0.6}, "gap_eV": {"r²SCAN+rVV10": 4.35, "HSE06": 5.49}}}, "across the cation planes": {"motion": "The threefold oxygens go on through a plane of cations, by the Pbcm structure. That moves charge the opposite way to the other two routes.", "barrier_meV_per_formula_unit": {"r²SCAN+rVV10": 123.6, "r²SCAN": 136.6, "PBEsol": 128.0, "LDA": 124.9, "HSE06": 157.4}, "polarisation_uC_per_cm2": {"r²SCAN+rVV10": 67.7, "r²SCAN": 69.5, "PBEsol": 67.8, "LDA": 67.7}, "steepest_slope_as_a_field_there_and_back_MV_per_cm": {"r²SCAN+rVV10": [13.6, 13.4], "r²SCAN": [14.5, 14.2], "PBEsol": [14.4, 14.3], "LDA": [14.6, 14.6]}, "reversed_state's_energy_meV_per_formula_unit": {"r²SCAN+rVV10": -0.4, "r²SCAN": -0.4, "PBEsol": -0.7, "LDA": -0.7}, "r²SCAN+rVV10": {"anions'_mean_travel_against_the_cations_A": 0.722, "effective_charge_of_an_anion_over_that_travel_e": -2.02, "images": {"charge_switched_uC_per_cm2": [0.0, 8.1, 18.6, 32.2, 48.4, 66.8, 86.0, 102.5, 116.3, 127.2, 135.4], "energy_meV_per_formula_unit": [0.0, 7.3, 31.9, 71.4, 108.6, 123.3, 108.2, 72.0, 32.6, 7.1, -0.4], "largest_force_left_eV_per_A": 0.04}}, "top": {"r²SCAN+rVV10": {"a_b_c_A": [5.29, 5.097, 5.014], "angles_deg": [90.6, 89.8, 90.0], "volume_per_cation_site_A3": 33.8, "by_element": {"La": {"coordination": 6.9, "bond_A": 2.4, "bader_charge_e": 2.14}, "Zr": {"coordination": 6.3, "bond_A": 2.14, "bader_charge_e": 2.67}, "Ta": {"coordination": 5.8, "bond_A": 2.001, "bader_charge_e": 3.01}, "O": {"coordination": 3.0, "bond_A": 2.125, "bader_charge_e": -1.33}}, "mean_anion_shifts_from_fluorite_A": {"tetragonal_along_a": 0.367, "polar_along_c": 0.622, "antipolar_along_c": 0.622}, "mean_stress_in_the_plane_GPa": 1.7}, "gap_eV": {"r²SCAN+rVV10": 4.13, "HSE06": 5.18}}}}, "easiest_uniform_route": {"r²SCAN+rVV10": "with the layers changing roles or by the tetragonal structure (within 2 meV)", "r²SCAN": "with the layers changing roles or by the tetragonal structure (within 2 meV)", "LDA": "with the layers changing roles or by the tetragonal structure (within 2 meV)", "HSE06": "with the layers changing roles or by the tetragonal structure (within 2 meV)"}, "lowest_free_path_found": {"search": "PET-MAD relaxed 14 paths, towards 3 reversed states. The one that was kept, by its r²SCAN+rVV10 top, began as the route by the tetragonal structure, taken as a moving front. It has 3 high summits in PET-MAD, of which r²SCAN+rVV10 refined 1.", "barrier_meV_per_formula_unit": {"r²SCAN+rVV10": 20.3, "r²SCAN": 17.7, "PBEsol": 19.2, "LDA": 18.0, "HSE06": 17.5}, "r²SCAN+rVV10": {"barrier_eV_per_cell": 0.65, "barrier_over_the_lowest_uniform_one": 0.73, "rows_of_oxygen_at_the_top": {"under a fifth of the way": 4, "on their way": 4, "over four fifths of the way": 0}}, "top": {"r²SCAN+rVV10": {"a_b_c_A": [5.29, 5.097, 5.14], "angles_deg": [88.0, 90.1, 90.0], "volume_per_cation_site_A3": 34.63, "by_element": {"La": {"coordination": 7.5, "bond_A": 2.409, "bader_charge_e": 2.16}, "Zr": {"coordination": 6.4, "bond_A": 2.14, "bader_charge_e": 2.69}, "Ta": {"coordination": 5.6, "bond_A": 1.995, "bader_charge_e": 3.02}, "O": {"coordination": 3.1, "bond_A": 2.136, "bader_charge_e": -1.34}}, "mean_anion_shifts_from_fluorite_A": {"tetragonal_along_a": 0.327, "polar_along_c": 0.178, "antipolar_along_c": 0.144}, "mean_stress_in_the_plane_GPa": -0.3}, "gap_eV": {"r²SCAN+rVV10": 4.15, "HSE06": 5.27}}}, "changes": {"from": "ZrO2 with La on 6.25% of the cation sites and Ta on 6.25% of the cation sites, stress-free", "the barrier to uniform reversal by the tetragonal structure, in meV per formula unit": {"r²SCAN+rVV10": 0.1, "r²SCAN": 0.8, "PBEsol": -0.4, "LDA": -0.8, "HSE06": 0.4, "methods_agree_on_the_sign": "too close to tell", "note": "In the other case the band may not take the lowest way."}, "the barrier to uniform reversal with the layers changing roles, in meV per formula unit": {"r²SCAN+rVV10": -1.1, "r²SCAN": -0.4, "LDA": -3.0, "HSE06": -0.6, "methods_agree_on_the_sign": "too close to tell among these, but there is no value in PBEsol"}, "the barrier to uniform reversal across the cation planes, in meV per formula unit": {"r²SCAN+rVV10": 4.8, "r²SCAN": 6.3, "PBEsol": 5.2, "LDA": 3.9, "HSE06": 7.1, "methods_agree_on_the_sign": "yes"}, "the barrier on the lowest free path found, in meV per formula unit": {"r²SCAN+rVV10": -3.0, "r²SCAN": -3.0, "PBEsol": -4.0, "LDA": -2.4, "HSE06": -4.6, "methods_agree_on_the_sign": "yes", "note": "The two paths differ in kind, as only one has its rows in step at its top."}, "the polarisation that reverses by the tetragonal structure, in μC/cm²": {"r²SCAN+rVV10": -0.4, "r²SCAN": -0.4, "PBEsol": -0.5, "LDA": -0.6, "methods_agree_on_the_sign": "yes"}, "the polarisation that reverses across the cation planes, in μC/cm²": {"r²SCAN+rVV10": 0.5, "r²SCAN": 0.6, "PBEsol": 0.5, "LDA": 0.6, "methods_agree_on_the_sign": "yes"}}, "r²SCAN+rVV10_structure_at_the_top_with_the_layers_changing_roles": {"cell_A": [[10.581, 0.0, 0.0], [0.0, 10.194, 0.0], [0.276, 0.067, 10.239]], "fractional_positions": {"La": "0.0043 0.0018 0.0147; 0.5043 0.4952 0.5130", "Zr": "0.0059 0.0008 0.5131; 0.9919 0.2494 0.2641; 0.9960 0.2471 0.7568; 0.0011 0.5006 0.0123; 0.0080 0.5013 0.5122; 0.9940 0.7434 0.2611; 0.9883 0.7424 0.7586; 0.2428 0.0103 0.2590; 0.2432 0.0069 0.7555; 0.2611 0.2453 0.0015; 0.2561 0.2488 0.5110; 0.2404 0.5079 0.7638; 0.2625 0.7552 0.0174; 0.2542 0.7520 0.5112; 0.5083 0.0024 0.0135; 0.5038 0.9966 0.5115; 0.4967 0.2402 0.2614; 0.4952 0.2385 0.7596; 0.5022 0.5017 0.0128; 0.4991 0.7469 0.2564; 0.7428 0.0117 0.2632; 0.7481 0.0019 0.7621; 0.7556 0.2526 0.0116; 0.7604 0.2497 0.5207; 0.7419 0.5085 0.2558; 0.7451 0.5045 0.7620; 0.7560 0.7567 0.0141; 0.7599 0.7455 0.5053", "Ta": "0.2383 0.5061 0.2550; 0.4916 0.7448 0.7607", "O": "0.1485 0.1455 0.1441; 0.1030 0.1371 0.3889; 0.1448 0.1249 0.6317; 0.1224 0.1505 0.8782; 0.0829 0.4019 0.1690; 0.1694 0.3965 0.3977; 0.1005 0.3792 0.6458; 0.1657 0.3977 0.9139; 0.1533 0.6270 0.1388; 0.1029 0.6351 0.3875; 0.1451 0.6276 0.6354; 0.0950 0.6343 0.8877; 0.1134 0.8729 0.1678; 0.1701 0.8977 0.4158; 0.0886 0.8839 0.6588; 0.1759 0.8843 0.9015; 0.3939 0.1323 0.1337; 0.3538 0.0994 0.3930; 0.3953 0.1231 0.6347; 0.3608 0.1056 0.8878; 0.3300 0.3849 0.1488; 0.4016 0.3399 0.3979; 0.3434 0.3673 0.6577; 0.4177 0.3542 0.9081; 0.3972 0.6282 0.1368; 0.3403 0.6127 0.3759; 0.3896 0.6359 0.6521; 0.3485 0.6140 0.8934; 0.3566 0.8811 0.1473; 0.4208 0.8445 0.4128; 0.3424 0.8702 0.6527; 0.4242 0.8510 0.9029; 0.6417 0.1285 0.1347; 0.6003 0.1272 0.3852; 0.6468 0.1165 0.6336; 0.6049 0.1404 0.8906; 0.5830 0.3881 0.1599; 0.6745 0.3766 0.3967; 0.6128 0.3667 0.6657; 0.6669 0.4038 0.9192; 0.6448 0.6272 0.1278; 0.6178 0.6441 0.3769; 0.6476 0.6373 0.6464; 0.5907 0.6418 0.8835; 0.6011 0.8818 0.1512; 0.6674 0.8933 0.4117; 0.5814 0.8776 0.6645; 0.6617 0.8978 0.9098; 0.8809 0.1369 0.1485; 0.8528 0.1123 0.3951; 0.8990 0.1225 0.6378; 0.8497 0.1279 0.8805; 0.8419 0.3775 0.1481; 0.9210 0.3545 0.4161; 0.8518 0.3701 0.6563; 0.9173 0.3609 0.9056; 0.8970 0.6290 0.1339; 0.8577 0.6093 0.3862; 0.8954 0.6201 0.6342; 0.8457 0.6152 0.8902; 0.8459 0.8696 0.1583; 0.9197 0.8544 0.4088; 0.8374 0.8685 0.6460; 0.8963 0.8568 0.8905"}}, "notes_on_the_results": {"doubts": ["In PBEsol the band with the layers changing roles settled on another way than in r²SCAN+rVV10, so its top (26.6 meV per formula unit) isn't counted as this route's barrier."]}, "run_times": ["tighter r²SCAN+rVV10 relaxations of the phases in our DFT code, 6 runs (96 atoms): 54 to 202 s each on 8 vCPUs (AMD EPYC 9755, Intel Xeon).", "one route's r²SCAN+rVV10 relaxations and elastic bands in our DFT code, with starts and steps from PET-MAD, 4 runs (96 atoms): 623 to 1,085 s each on 8 vCPUs (AMD EPYC 9755).", "a search for paths with PET-MAD, and its r²SCAN+rVV10 saddles in our DFT code, 2 runs (96 atoms): 852 to 1,118 s each on 16 vCPUs (AMD EPYC).", "r²SCAN+rVV10 single points in our DFT code, with a search for lower electronic states and Bader charges (96 atoms): 2,250 s on 8 vCPUs (AMD EPYC).", "the phases, bands and saddle relaxed again in r²SCAN, in our DFT code, with steps from PET-MAD (96 atoms): 2,890 s on 8 vCPUs (AMD EPYC 9755).", "tighter r²SCAN relaxations of the phases in our DFT code (96 atoms): 420 s on 8 vCPUs (AMD EPYC 9755).", "r²SCAN single points in our DFT code, with a search for lower electronic states (96 atoms): 1,350 s on 8 vCPUs (AMD EPYC 9755).", "the phases, bands and saddle relaxed again in PBEsol, in our DFT code, with steps from PET-MAD (96 atoms): 2,635 s on 8 vCPUs (AMD EPYC).", "tighter PBEsol relaxations of the phases in our DFT code (96 atoms): 312 s on 8 vCPUs (AMD EPYC 9755).", "PBEsol single points in our DFT code, with a search for lower electronic states (96 atoms): 350 s on 8 vCPUs (Intel Xeon).", "the phases, bands and saddle relaxed again in LDA, in our DFT code, with steps from PET-MAD (96 atoms): 2,329 s on 8 vCPUs (AMD EPYC).", "tighter LDA relaxations of the phases in our DFT code (96 atoms): 221 s on 8 vCPUs (AMD EPYC 9755).", "LDA single points in our DFT code, with a search for lower electronic states (96 atoms): 221 s on 8 vCPUs (AMD EPYC 9755).", "HSE06 single points in our DFT code, with a search for lower electronic states (96 atoms): 70 s on one H100.", "r²SCAN+rVV10 single points in our DFT code, with a search for lower electronic states and Berry phases (96 atoms): 1,409 s on 8 vCPUs (AMD EPYC).", "r²SCAN single points in our DFT code, with a search for lower electronic states and Berry phases (96 atoms): 2,415 s on 8 vCPUs (AMD EPYC 9755).", "PBEsol single points in our DFT code, with a search for lower electronic states and Berry phases (96 atoms): 685 s on 8 vCPUs (AMD EPYC).", "LDA single points in our DFT code, with a search for lower electronic states and Berry phases (96 atoms): 735 s on 8 vCPUs (AMD EPYC 9755)."]}